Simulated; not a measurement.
{"material": "bilayer CuTeBr", "family": "bilayers of layered halides, oxides and other crystals", "design": {"layer": "CuTeBr"}, "joint": "bilayer CuTeBr", "method": "Two layers in vacuum, at 0 K, with their atoms and lattice relaxed in r²SCAN+rVV10 (PAW, 500 eV, and 700 eV for the lattice). They are also pressed up to 1.2 Å closer and relaxed again, and the lower minimum is kept. Stiffnesses are those between the layers' centres of mass, with each plane of atoms free to move as a whole, and that for shear is the mean of two directions. The parted layers keep the joint's lattice. Where a crystal has two unlike gaps that alternate, only one is calculated. Band gaps are found on a k-mesh, where any spin–orbit shift is r²SCAN's, and any shift to HSE06 is interpolated from a mesh that may be coarser. Energies and forces have no spin–orbit coupling or dipole correction. No other stacking, magnetic order or charge-density wave is sought.", "check_against_measurements": {"summary": "The gap was compared with those of 43 bulk crystals (Crystallography Open Database), 36 of them with halogens outermost. On the 40 that gave a value it was 0.02 Å too wide on average, and 0.11 Å off in a change between two of them, against 1.0 Å for predicting none. Only three had gaps under 2 Å, which came out about 0.16 Å too narrow, and without them the error is 0.09 Å against 0.46. All but one had at most 8 atoms in a layer's cell, as only half of the list does. The comparison leaves out hydroxides, which are unchecked, and five layers with pnictogens outermost that had been compared earlier, one of which was 1.1 Å wider than its bulk crystal. The stiffnesses were compared with 13 crystals' each, nearly all from a bulk crystal's elastic constants or vibrations, which needn't be a bilayer's. A change in the shear stiffness was off by a factor of 2.3, against 2.7 for predicting none, and one in the normal stiffness by a factor of 2.6, which is no better than predicting none. Without that same pnictogen the factors are 1.5 and 1.9. The work of separation is unchecked.", "properties": {"gap between the layers": {"bar": "met", "least_change_taken_as_resolved": "0.35 Å"}}, "failed": {"normal stiffness": "an error in a change of 0.96 in the logarithm, against a bar of 0.25 and 0.88 for predicting no change"}}, "start": "The layers began as they lie in a library's structure of the crystal, in space group 70, which a learned potential had relaxed. Their gap began at 2.81 Å. Once relaxed, they were pressed 1.0 Å closer and relaxed again, which led to the same energy, within 0.002 J/m².", "spins": "The calculation has no spin polarisation, since parallel spins didn't lower the energy of one layer, as it began, by over 5 meV a cell.", "k_mesh": [11, 5], "values": {"normal_stiffness_GPa_per_nm": 67.3, "breathing_mode_per_cm": 34.6, "breathing_mode_share_of_rigid_motion": 1.0, "shear_stiffness_GPa_per_nm": 20.8, "shear_modes_per_cm": [15.4, 22.4], "gap_between_outermost_nuclei_angstrom": 2.595, "nearest_atoms": "Br–Te", "nearest_distance_angstrom": 3.41, "work_of_separation_J_per_m2": 0.33, "rigid_pull_angstrom_and_J_per_m2": [[-0.3595, 0.0657], [-0.1795, 0.0137], [0.0005, 0.0], [0.1805, 0.0097], [0.3605, 0.0325], [0.5405, 0.0616], [0.7205, 0.0927], [0.9005, 0.1231], [1.0805, 0.1514]], "one_layer_as_it_lies_in_the_joint": {"method": "HSE06 plus r²SCAN's spin–orbit shift", "band_gap_eV": 1.63}, "bilayer": {"method": "HSE06 plus r²SCAN's spin–orbit shift", "band_gap_eV": 1.88}}, "structure_before_relaxing": {"lattice_angstrom": [[5.1668, 0.0, 0.0], [-2.5834, 11.4459, 0.0], [0.0, 0.0, 25.92]], "symbols": ["Cu", "Cu", "Cu", "Br", "Br", "Cu", "Br", "Br", "Te", "Te", "Te", "Te", "Cu", "Te", "Cu", "Te", "Br", "Br", "Te", "Cu", "Cu", "Br", "Br", "Te"], "positions_angstrom": [[0.0, 0.0, 10.056], [2.583, 8.337, 10.056], [2.583, 0.0, 10.056], [1.289, 1.515, 11.556], [-1.294, 9.931, 8.556], [0.0, 3.109, 10.056], [3.878, 1.515, 8.556], [1.294, 9.931, 11.556], [-0.783, 7.027, 11.269], [0.783, 7.027, 8.842], [3.366, 4.419, 11.269], [1.801, 4.419, 8.842], [1.292, 2.614, 15.864], [3.092, 1.304, 14.651], [1.292, 5.723, 15.864], [4.658, 1.304, 17.078], [0.002, 4.208, 14.364], [2.581, 4.208, 17.364], [-0.509, 10.142, 14.651], [-1.292, 5.723, 15.864], [1.292, 8.831, 15.864], [0.002, 7.238, 17.364], [2.581, 7.238, 14.364], [-2.075, 10.142, 17.078]], "layer": [0, 0, 0, 0, 0, 0, 0, 0, 0, 0, 0, 0, 1, 1, 1, 1, 1, 1, 1, 1, 1, 1, 1, 1]}, "structure": {"lattice_angstrom": [[5.0604, -0.0196, 0.0], [-2.5743, 11.2721, 0.0], [0.0, 0.0, 25.92]], "symbols": ["Cu", "Cu", "Cu", "Br", "Br", "Cu", "Br", "Br", "Te", "Te", "Te", "Te", "Cu", "Te", "Cu", "Te", "Br", "Br", "Te", "Cu", "Cu", "Br", "Br", "Te"], "positions_angstrom": [[0.0, 0.0, 10.067], [2.543, 8.244, 10.13], [2.53, -0.01, 10.155], [1.231, 1.466, 11.662], [-1.29, 9.78, 8.606], [-0.057, 3.008, 10.13], [3.776, 1.472, 8.606], [1.255, 9.786, 11.662], [-0.784, 6.92, 11.369], [0.735, 6.899, 8.984], [3.27, 4.332, 11.369], [1.751, 4.354, 8.984], [1.3, 2.618, 15.79], [3.033, 1.274, 14.55], [1.243, 5.626, 15.853], [4.552, 1.253, 16.936], [0.012, 4.16, 14.257], [2.528, 4.134, 17.314], [-0.547, 9.978, 14.55], [-1.287, 5.636, 15.764], [1.186, 8.634, 15.79], [-0.042, 7.118, 17.314], [2.474, 7.092, 14.257], [-2.066, 10.0, 16.936]], "layer": [0, 0, 0, 0, 0, 0, 0, 0, 0, 0, 0, 0, 1, 1, 1, 1, 1, 1, 1, 1, 1, 1, 1, 1]}, "run_times": ["r²SCAN+rVV10 single points, 2 runs (12 atoms): 38 to 91 s each on 16 vCPUs (Intel Xeon).", "r²SCAN+rVV10 relaxation of the lattice in the DFT code, 2 runs (24 atoms): 1,052 to 1,227 s each on 16 vCPUs (Intel Xeon).", "r²SCAN+rVV10 relaxation, 3 runs (12 to 24 atoms): 39 to 146 s each on 16 vCPUs (AMD EPYC).", "r²SCAN+rVV10 single points, 10 runs (24 atoms): 126 to 1,472 s each on 16 vCPUs (AMD EPYC, Intel Xeon).", "r²SCAN+rVV10 band edges, 4 runs (12 to 24 atoms): 39 to 195 s each on 16 vCPUs (Intel Xeon).", "r²SCAN spin–orbit band edges (12 atoms): 265 s on 16 vCPUs (AMD EPYC).", "HSE06 band edges, 2 runs (12 to 24 atoms): 523 to 5,491 s each on 16 vCPUs (AMD EPYC, Intel Xeon).", "r²SCAN spin–orbit band edges (24 atoms): 332 s on 60 vCPUs (AMD EPYC)."]}